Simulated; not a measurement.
{"formula": "Cs3AgSn2Cl9", "space_group": "P-3m1", "property": "Mössbauer parameters", "of": {"nucleus": "119Sn"}, "method": {"name": "r²SCAN+rVV10", "program": "dft", "known_error": "In our tests its isomer shifts missed 27 measured ones by 0.12 mm/s on average, and its splittings were typically a quarter off, and too large for tin(II)."}, "notes": ["The parameters are for atoms at rest. Velocities are for the γ ray of 23.87 keV. The splitting has the sign of eQVzz, for the excited level's tabulated quadrupole moment Q of −132 mb (Stone, IAEA, INDC(NDS)-0833, 2021).", "The isomer shift is against CaSnO₃ or SnO₂, from the density at the nucleus by a straight line that is fitted to the measured shifts of 27 sites. How well it ranks similar crystals hasn't been tested.", "Spin–orbit coupling is left out, which can move the gradients at and beside Sn. In our tests it moved some heavy elements' by next to nothing, and Bi's in Bi₂Se₃ by over half."], "caution": "The crystal's structure or ground state is in some doubt; see the notes after the results.", "values": {"sites": {"Sn": {"isomer_shift_mm_per_s": 3.49, "quadrupole_splitting_mm_per_s": 0.09, "Vzz_1e21_V_per_m2": -1.05, "asymmetry": 0, "Vzz_axis": "along c"}}}, "structure": {"cell": {"a": 7.548, "c": 9.259}, "sites": [["Cs", "1a", 0, 0, 0], ["Cs", "2d", "1/3", "2/3", 0.3381], ["Ag", "1b", 0, 0, 0.5], ["Sn", "2d", "1/3", "2/3", 0.8229], ["Cl", "3e", 0.5, 0, 0], ["Cl", "6i", 0.1673, 0.8327, 0.6635]], "relaxed_in": "r²SCAN+rVV10", "starting_structure": "a calculated one from the Alexandria database"}, "ground_state": {"method": "r²SCAN+rVV10", "program": "dft", "energy_above_hull_meV_per_atom": 54, "magnetic_order": "none"}, "notes_on_the_results": {"notes": ["By Löwdin's projections, Sn's valence shell holds 1.71 s and 1.51 p electrons, of which the p orbital along the axis of Vzz holds 0.51 electrons, and the two across it 0.50 each on average. These counts move charge from anions to cations, so they compare only between sites with like neighbours, and to about 0.03 electron. In our tests an imbalance of under 0.2 electron followed the gradient poorly. In a few test crystals an s electron was worth about +3.6 mm/s of shift, and a p electron −0.4.", "The remaining notes are on the crystal's structure and ground state.", "The ground state's Fermi level lies about 0.4 eV below a gap of about 1.8 eV, with 1 hole between them for every 15 atoms.", "In our runs, under 1% of the halogen-rich crystals that began from a measured structure were metals without moments. So the real crystal may distort, split its valences or take moments, and have a gap, though HSE06 seldom opened one in such a metal's own structure."]}, "run_times": {"this_property": ["r²SCAN+rVV10 single point with electric field gradients, 2 runs (15 atoms): 20 s (243 k-points) and 23 s (525 k-points) on 16 vCPUs (Intel Xeon).", "r²SCAN+rVV10 single point (15 atoms, 243 k-points): 16 s on 16 vCPUs (Intel Xeon).", "Together these used 16 vCPU-minutes."]}}